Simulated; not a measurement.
{"formula": "CaScGa2Al2", "space_group": "P-3m1", "property": "plasma frequency and Fermi velocity", "method": {"name": "r²SCAN", "program": "The DFT code and BoltzTraP2 26.3.1", "known_error": "In our tests on 28 metals, its plasma frequencies missed the measured ones by 13% in the median and were mostly too high, most of all in the magnets Fe and FeSn, at 1.7 and 2.6 times the measured."}, "notes": ["BoltzTraP2 interpolated the bands from 523 irreducible k-points. The sums over the Fermi surface are at 300 K, without spin–orbit coupling. The plasma frequency is Drude's, unscreened. All electrons are taken to have one mean free path λ, which isn't calculated. Correlations that make electrons heavier are left out."], "structure": {"cell": {"a": 4.37, "c": 7.278}, "sites": [["Ca", "1a", 0, 0, 0], ["Sc", "1b", 0, 0, 0.5], ["Ga", "2d", "1/3", "2/3", 0.2735], ["Al", "2d", "1/3", "2/3", 0.7148]], "relaxed_in": "r²SCAN", "starting_structure": "a calculated one from the Alexandria database"}, "values": {"plasma_frequency_eV": 4.15, "rms_fermi_velocity_1e5_m_per_s": 5.17, "resistivity_times_mean_free_path_1e-16_ohm_m2": 16.1, "lowest_plasma_frequency_eV": 4.12, "highest_plasma_frequency_eV": 4.23, "resistivity_times_mean_free_path_along_best_axis_1e-16_ohm_m2": 15.2, "resistivity_times_mean_free_path_along_worst_axis_1e-16_ohm_m2": 16.5}, "ground_state": {"method": "r²SCAN", "program": "dft", "energy_above_hull_meV_per_atom": 90, "magnetic_order": "none"}, "notes_on_the_results": {"notes": ["The plasma frequency is 4.12 eV in the ab plane and 4.23 along c, with a root mean square of 4.15. On their own k-mesh, these sums have 0.49 states per eV and atom at the Fermi level.", "The resistivity times λ is 16.5 × 10⁻¹⁶ Ω m² in the ab plane and 15.2 along c, with a harmonic mean of 16.1."]}, "run_times": {"this_property": ["r²SCAN single point with band energies, 2 runs (6 atoms, 450 k-points): 17 s (bands at 82 k-points) and 29 s (bands at 211 k-points) on 4 vCPUs (Intel Xeon).", "r²SCAN single point with band energies, 3 runs (6 atoms, 450 k-points): from 6 s (bands at 320 k-points) to 10 s (bands at 523 k-points) on 16 vCPUs, summing to 24 s.", "BoltzTraP2, band interpolation and Boltzmann transport, 3 runs (6 atoms, 6 bands): from 7 s (82 irreducible k-points) to 11 s (523 irreducible k-points) on 4 vCPUs (AMD EPYC), summing to 27 s.", "Together these used 11 vCPU-minutes."]}}